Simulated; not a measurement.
{"step": "CHCHCHCC* → CHCHCH* + C2*", "face": "hexagonal MoSi₂(10-11)", "about": "Part of a network of reactions for the thermal atomic layer deposition of MoSi2 on itself. The slab was cut from the crystal at rev-vdW-DF2's lattice (a = 4.612, c = 6.600 Å), and is 6.8 Å thick, with its lowest 45% of atoms held and Si outermost. In rev-vdW-DF2 it had the lowest surface energy, by only 0.7%, of 24 endings of 6 low-index faces that aren't polar, each in its smallest cell, at chemical potentials midway between those of the film's equilibria with its two neighbouring solids. In rev-vdW-DF2's tests of this slab with Cl, CO and an adatom, a finer k-mesh than the energies' moved an energy of adsorption by up to 0.02 eV (1.5%), a wider cell (where the site was the same) by 0.02 eV (1.3%), and more held layers by 0.03 eV (2.0%), where the percentages are of those energies' mean size. The solid MoSi2 of a cycle's reactions is the usual form, against which this one's static energy is +0.028 eV an atom in rev-vdW-DF2. The film is taken to be this form of the crystal, though it may grow in another, or be amorphous.", "method": "Plane-wave PAW DFT in our DFT code. rev-vdW-DF2 made the structures and vibrations, from starts that learned potentials proposed, and r²SCAN+rVV10, optB88-vdW and RPBE are single points on those structures. optB88-vdW is close kin to rev-vdW-DF2, so their agreement shows little, and RPBE has no dispersion, so it binds large fragments too weakly. A star marks what is adsorbed. Each fragment is alone in its cell on a clean face, where a film that grows is crowded and rough. Energies are electronic, with no zero-point energy unless they say so. The slab is Mo18Si42, with its lowest 27 atoms held, in a cell of 1.07 nm² by 22.5 Å, with a dipole correction. Its k-mesh is 2×2 shifted for structures and 3×3 for energies, which are extrapolated from a Gaussian smearing of 0.2 eV. Each energy had a search for lower electronic states. rev-vdW-DF2's also tested for a magnet, and the other methods have spin only where it found one. Wavenumbers are with the slab held still, so by the reduced mass the stretch of a bond to one of its atoms is too low, by up to about half where that atom is much the lighter. Reactants and products are each at their lowest found, and apart, from runs that aren't among those timed here. Atoms count as bonded within 1.22 times the sum of their covalent radii plus 0.1 Å, and hollows of different stacking aren't told apart.", "search": "The learned potential PET-MAD began 18 scans and 40 guesses with the bonds half made, and refined the lowest, which it also tried at 24 other places. Another learned potential climbed from 32 copies of the lowest tops. DFT tried 4 of the lowest paths, and a lower one may exist. Moves between sites and conformers are taken to be faster than the step. One calculator jumped between all these structures, which is the likely cause of any warning on its trajectory's energy.", "known_errors": ["Against 15 barriers of small molecules on Ru, Rh, Ir and NiAl, derived from measurements (three are those of functionals that match molecular beams, one of them RPBE), the mean absolute error was 0.41 eV (46% of the mean size) in rev-vdW-DF2, 0.50 (55%) in r²SCAN+rVV10, 0.35 (39%) in optB88-vdW and 0.16 (18%) in RPBE. On average rev-vdW-DF2 put the 7 from the gas 0.56 eV (77%) too low, the 5 splittings on the surface 0.29 eV (31%) too low and the 3 recombinations 0.28 eV (22%) too high. In rev-vdW-DF2, 29 differences between them of over 0.2 eV (0.87 on average) were 58% off, and 86% had the right sign. So rev-vdW-DF2 missed our pass mark (0.2 eV and 25%, with differences under 50% off and 85% right in sign). RPBE met it. Trends between faces are barely tested. No measured case had a halogen, a precursor or a large ligand, or was on Mo or a silicide.", "A random 162 steps were searched again on PET-MAD alone, about three times as hard and from another seed. In rev-vdW-DF2 its top was over 0.1 eV lower (about 14% of a typical barrier) in 24, and that much higher in 11. Only 10 of the lower ones were converged saddles that lead to the products, and those were at most 0.5 eV lower.", "As a test of the program alone, VASP made r²SCAN+rVV10 single points on the same structures for 1099 steps of smaller fragments without spin. Its barriers differed from our DFT code's by a mean 0.004 eV (0.6% of their mean size), and by at most 0.03."], "outcome": "The top is a saddle that was converged on DFT's forces, with a negative curvature along its mode. DFT relaxations from its two sides gave the structures before and after it. Those could stop at 0.05 eV/Å, so either may be a shelf and no true minimum.", "top_above_the_reactants_eV": {"rev-vdW-DF2": 2.23, "r²SCAN+rVV10": 2.38, "optB88-vdW": 2.37, "RPBE": 2.34, "range": "0.15 eV, 6% of their mean size (0.15 eV without RPBE)"}, "reaction_energy_eV": {"rev-vdW-DF2": 0.53, "r²SCAN+rVV10": 0.55, "optB88-vdW": 0.55, "RPBE": 0.78, "range": "0.25 eV, 41% of their mean size (0.02 eV without RPBE)", "signs": "agree"}, "rates": {"about": "By transition-state theory, at kT/h over the highest in free energy of the top and the two sides, with no tunnelling, diffusion or count of equivalent paths. Where two fragments meet, a constant is per site, and is to be multiplied by both coverages. The adsorbate's atoms vibrate harmonically on a rigid slab, with imaginary modes and those under 50 cm⁻¹ raised to that, which understates the entropy of what is loosely bound.", "°C": [200, 300, 400], "forward": {"rev-vdW-DF2_zero_point_change_to_the_top_eV": -0.13, "rev-vdW-DF2_prefactor_over_the_top_at_300_°C_per_s": "5.8e+12", "log10_rate_constant_per_s": {"rev-vdW-DF2": [-9.7, -5.7, -2.9], "r²SCAN+rVV10": [-11.3, -7.0, -4.0], "optB88-vdW": [-11.2, -7.0, -4.0], "RPBE": [-10.9, -6.7, -3.7], "range": [1.6, 1.3, 1.1], "range_without_RPBE": [1.6, 1.3, 1.1]}}, "backward": {"rev-vdW-DF2_zero_point_change_to_the_top_eV": -0.06, "rev-vdW-DF2_prefactor_over_the_top_at_300_°C_per_s": "4.1e+12", "log10_rate_constant_per_s": {"rev-vdW-DF2": [-4.8, -1.8, 0.4], "r²SCAN+rVV10": [-6.3, -2.9, -0.6], "optB88-vdW": [-6.1, -2.8, -0.5], "RPBE": [-3.3, -0.5, 1.4], "range": [3.0, 2.4, 2.0], "range_without_RPBE": [1.5, 1.1, 1.0]}}}, "in_rev-vdW-DF2": {"apart": {"CHCHCHCC*": "C to 1 Mo and 2 Si; C to 1 Mo and 1 Si; C to 2 Si", "CHCHCH*": "C to 1 Mo and 1 Si (×2)", "C2*": "C to 1 Mo and 2 Si; C to 1 Mo and 1 Si"}, "along_the_path": {"before": {"eV_against_the_top_on_the_structures_mesh": -1.37, "parting_C2–C3_Å": 1.44, "bonded": "C to 2 Mo and 1 Si; C to 1 Mo and 1 Si; C to 1 Mo; C to 1 Si; C to 2 Si"}, "top": {"eV_against_the_top_on_the_structures_mesh": 0.0, "parting_C2–C3_Å": 2.33, "bonded": "C to 2 Mo and 1 Si; C to 1 Mo and 1 Si (×2); C to 1 Si; C to 2 Si"}, "after": {"eV_against_the_top_on_the_structures_mesh": -0.49, "parting_C2–C3_Å": 3.09, "bonded": "C to 2 Mo and 1 Si; C to 2 Mo and 2 Si; C to 1 Mo and 1 Si; C to 1 Si; C to 2 Si"}}, "at_the_top": {"bonds_to_the_slab_Å": {"C1–Si(s)": [1.81], "C1–Mo(s)": [2.2, 2.22], "C2–Si(s)": [1.87], "C2–Mo(s)": [2.16], "C3–Si(s)": [1.93], "C3–Mo(s)": [2.34], "C5–Si(s)": [2.01], "C7–Si(s)": [1.92, 1.92]}, "own_bonds_Å": {"C1–C2": 1.35, "C3–H4": 1.1, "C3–C5": 1.51, "C5–H6": 1.11, "C5–C7": 1.56, "C7–H8": 1.1}, "bader_charge_e": -4.46, "bader_charges_e": {"C1": -1.11, "C2": -0.88, "C3": -0.83, "H4": 0.05, "C5": -0.49, "H6": 0.02, "C7": -1.26, "H8": 0.04}, "work_function_eV": {"clean": 5.07, "with_it": 4.52}, "d_band_centre_of_the_bonded_atoms_when_clean_eV": -0.19, "largest_move_of_a_slab_atom_Å": 0.59, "wavenumbers_cm-1": "270i 273 341 386 410 421 452 498 543 600 617 628 832 843 878 930 997 1047 1129 1197 1449 2885 2947 2994", "structure_Å": "C1 0.00 0.00 0.06; C2 -1.29 0.03 0.46; C3 -1.31 2.33 0.88; H4 -0.85 1.83 1.76; C5 -2.80 2.61 0.94; H6 -3.08 3.44 1.61; C7 -3.76 1.40 1.19; H8 -3.99 1.21 2.25; Mo(s) 0.25 -1.42 -1.63; Mo(s) -1.16 1.36 -1.24; Si(s) 1.69 0.55 -0.30; Si(s) -3.13 -0.10 0.17; Si(s) -0.15 3.65 0.09; Si(s) -3.09 3.09 -0.99; Si(s) -5.11 1.85 -0.09"}}, "run_times": ["a search for a fragment's poses with the learned potential PET-MAD (68 atoms): 705 s on 16 vCPUs (Intel Xeon).", "a search for a step's saddles with the learned potential PET-MAD (68 atoms): 341 s on 16 vCPUs (Intel Xeon).", "rev-vdW-DF2 search for a saddle and its ends in our DFT code, with the learned potential PET-MAD choosing the steps, 2 runs (68 atoms): 650 to 735 s each on 16 vCPUs (AMD EPYC, Intel Xeon).", "rev-vdW-DF2 relaxation of a slab in our DFT code (60 atoms): 35 s on 16 vCPUs (Intel Xeon).", "rev-vdW-DF2 single point on a slab in our DFT code, with a search for lower electronic states, 3 runs (60 to 68 atoms): 17 to 295 s each on 16 vCPUs (AMD EPYC, Intel Xeon).", "r²SCAN+rVV10 single point on a slab in our DFT code, with a search for lower electronic states, 2 runs (60 to 68 atoms): 61 to 140 s each on 16 vCPUs (AMD EPYC, Intel Xeon).", "optB88-vdW single point on a slab in our DFT code, with a search for lower electronic states, 2 runs (60 to 68 atoms): 42 to 101 s each on 16 vCPUs (AMD EPYC, Intel Xeon).", "RPBE single point on a slab in our DFT code, with a search for lower electronic states, 2 runs (60 to 68 atoms): 34 to 43 s each on 16 vCPUs (Intel Xeon).", "searches for saddles and their ends with a learned potential, and not DFT (68 atoms): 18 s on one shared H100.", "rev-vdW-DF2 force constants of an adsorbate by finite differences in our DFT code, 2 runs (68 atoms): 226 to 270 s each on 16 vCPUs (Intel Xeon)."]}